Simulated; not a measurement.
{"formula": "Zn3SeS2", "space_group": "Cc", "property": "point defect", "of": {"defect": "Li on Zn's site", "site": ["Zn", "4a", 0.0152, 0.2437, 0.5009]}, "method": {"name": "HSE06 supercell at one k-point, with the atoms held where r²SCAN left them after a search in PBEsol, and corrected for its size", "program": "VASP 6.6.1, with our DFT code for the band gap and the permittivities, and pydefect 0.10.1 for the correction", "known_error": "Only two deep acceptors' levels were checked, which were 0.06 and 0.13 eV deeper than measured."}, "notes": ["Only the nearest neighbours are listed, so longer bonds may be left out.", "The remaining notes are on the crystal's structure and ground state.", "The gap in r²SCAN is typically 20 to 30% too narrow, by our tests."], "caution": "Some of these results are doubtful; see the notes after them.", "values": {"host_band_gap_eV": 2.98, "stable_charges": [0, -1], "transition_levels": [{"charges": "0/-1", "above_valence_band_eV": 0.1, "below_conduction_band_eV": 2.89, "kind": "shallow acceptor"}]}, "structure": {"cell": {"a": 6.712, "b": 11.63, "c": 6.71, "beta": 109.46}, "sites": [["Zn", "4a", 0, 0.0828, 0], ["Zn", "4a", 0.0152, 0.2437, 0.5009], ["Zn", "4a", 0.0183, 0.4102, 0.0132], ["Se", "4a", 0.386, 0.0848, 0.1288], ["S", "4a", 0.3857, 0.2524, 0.6301], ["S", "4a", 0.3865, 0.417, 0.1297]], "relaxed_in": "r²SCAN", "starting_structure": "a calculated one from the Alexandria database"}, "ground_state": {"method": "r²SCAN", "program": "our DFT code", "energy_above_hull_meV_per_atom": 6, "magnetic_order": "none"}, "notes_on_the_results": {"notes": ["Charges from +1 to −1 were calculated, in a supercell of 48 atoms whose images lie 10.3 Å apart. There, at one mean-value k-point, away from Γ, VASP relaxed eleven defect structures with PBEsol, and then, with r²SCAN, the best at each charge that the defect held. A relaxation stops, often at its first step in the second functional, once it is predicted to gain under 4 meV more in the first or 8 meV in the second, and that gain is counted. One that runs out of steps may have up to 50 meV left. The size correction (after Kumagai and Oba) uses a static permittivity of 8.9. Of three sites it is on the one that is lowest at a charge of −1, by 0.03 and 0.08 eV in PBEsol. Its other charges were started only there, and on another site its levels may differ.", "VASP then ran HSE06 on three of the defect's structures and on the perfect cell, with the atoms held. Those are the states that were stable in r²SCAN or might become so, and the hybrid hasn't tested any other charge. The valence-band top is the perfect cell's highest level, moved by r²SCAN's step from its k-point to the true top, and the gap of 3.0 eV is HSE06's by our DFT code.", "As the Fermi level rises through the gap, the defect's charge goes from 0 to −1. (0/−1) is shallow: no deeper state of its hole was found, and a hydrogen-like model with a calculated band mass of 0.56 free-electron masses binds it by roughly 0.096 eV. No positive state was found to be stable in the gap (though the crossing (+1/−1) lies only 0.07 eV inside the valence band).", "Counting from the valence-band top, the study from r²SCAN's energies, in the same gap, has (0/−1) shallow, about 0.096 eV from the valence-band top by a hydrogen-like model.", "At a charge of −1, it has 3 S at 2.38 Å and 1 Se at 2.48 Å, where Zn had 3 S at 2.35 Å and 1 Se at 2.44 Å.", "In HSE06 some of the charge is in a band at a charge of 0, so that state is left out.", "These further numbers aren't settled. A state at a charge of 0 isn't counted, since some of the charge is in a band. If it is counted, then by HSE06's own states, at +1, 0 and −1, (0/−1) lies 0.29 eV above the valence-band top. The energy of so spread a hole depends on the cell. At its one k-point, the perfect crystal's highest filled level lies 0.09 eV below the valence-band top, and the hole gains up to 0.13 eV by exchange with itself.", "A shallow level's depth isn't the hybrid's own, since the model takes its mass and permittivity from the study in r²SCAN. HSE06 often makes so wide a gap too narrow, by a few tenths of an eV or, in the widest, by over 2 eV, so levels may lie further from one edge or both than is given, and one just inside the true gap may be missed."]}, "run_times": {"this_property": ["Our DFT code, r²SCAN single point (12 atoms, 36 k-points): 7 s on 4 vCPUs (Intel Xeon 6975P-C).", "Our DFT code, HSE06 single point with band energies (12 atoms, 36 k-points, bands at 1 k-point): 80 s on 16 vCPUs (AMD EPYC).", "Our DFT code, r²SCAN single point with band energies (12 atoms, 100 k-points, bands at 4 k-points): 27 s on 4 vCPUs (AMD EPYC).", "Our DFT code, r²SCAN DFPT Γ-point phonons, permittivity and Born charges with their ground state (12 atoms, 4×4×4 k-mesh, further k-points of its own for the field's response): 79 s on 16 vCPUs (AMD EPYC).", "pydefect, finite-size charge corrections, 12 runs: 2 s each on 4 vCPUs, summing to 24 s.", "Its runs, timed or not, include those on the perfect crystal, and the semilocal search for the defect's structures."]}}